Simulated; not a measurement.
{"formula": "Y2BiFeO7", "space_group": "Imma", "property": "dielectric response", "method": {"name": "r²SCAN+U (U = 2.5 eV on Fe) finite displacements for the vibrations and the Born charges, by forces and Berry phases, and HSE06 perturbation theory for the electronic permittivity, at 0 K, in its magnetic order", "program": "dft", "known_error": "In our tests of this method on magnetic insulators in which HSE06 gave a value, most of them with a U, the electronic permittivity was typically 5% from the measured one (12 crystals, whose mean errors reached 10%), and the static one typically 7% (15, many measured at room temperature, whose mean errors reached 21%)."}, "notes": ["Perturbation theory here doesn't take r²SCAN with spin, so the electronic permittivity is HSE06's, on the same structure.", "The indices and the reflectance, at normal incidence, hold well below the gap and above the vibrations, and the polarisability is by Clausius and Mossotti's relation. A single permittivity is a mean over directions, and the single index and the reflectance follow from the mean electronic permittivity. The principal indices are listed lowest first, and the birefringence is their spread.", "Tensors have x along a and y in the plane of a and b, and a Born tensor is that of the atom at its site's listed position, with a row for each direction of the field. An element's sites are numbered in the structure's order.", "The listed frequencies are harmonic, at Γ and transverse, with each degenerate set given once, and a negative one is imaginary. Stability away from Γ wasn't calculated.", "The values leave out spin–orbit coupling.", "The remaining notes are on the crystal's structure and ground state.", "In our tests on oxides, the gap in r²SCAN with a U missed measured ones by 0.5 eV on average, and was about as often too wide as too narrow.", "r²SCAN+U can choose the wrong magnetic order, or give one to a crystal that really has none."], "caution": "Some of these results are doubtful; see the notes after them.", "structure": {"cell": {"a": 7.291, "b": 7.432, "c": 10.373}, "sites": [["Y", "4a", 0, 0, 0], ["Y", "4c", 0.25, 0.25, 0.25], ["Bi", "4b", 0, 0, 0.5], ["Fe", "4d", 0.25, 0.25, 0.75], ["O", "4e", 0, 0.25, 0.1243], ["O", "4e", 0, 0.25, 0.4034], ["O", "4e", 0, 0.25, 0.8293], ["O", "16j", 0.2165, 0.0379, 0.6265]], "relaxed_in": "r²SCAN+U (U = 2.5 eV on Fe)", "starting_structure": "a guess, made by putting other elements into another crystal's structure, and relaxing or resizing it with learned potentials"}, "values": {"static_permittivity": null, "electronic_permittivity": 4.87, "ionic_permittivity": null, "refractive_index": 2.21, "principal_refractive_indices": [2.127, 2.187, 2.305], "birefringence": 0.179, "reflectance_below_the_gap": 0.142, "electronic_polarisability_Å3_per_formula_unit": 18.9, "static_permittivity_tensor": null, "electronic_permittivity_tensor": [[5.31, 0, 0], [0, 4.52, 0], [0, 0, 4.79]], "born_charges_e": [{"site": "Y1", "mean": 3.89, "tensor": [[4.15, 0, 0], [0, 3.89, 0.11], [0, 0.08, 3.64]]}, {"site": "Y2", "mean": 3.93, "tensor": [[4.02, 0, -0.11], [0, 3.63, 0], [-0.03, 0, 4.14]]}, {"site": "Bi", "mean": 4.85, "tensor": [[4.84, 0, 0], [0, 4.89, -0.75], [0, -0.2, 4.82]]}, {"site": "Fe", "mean": 4.16, "tensor": [[4.31, 0, -0.28], [0, 4.08, 0], [-0.72, 0, 4.07]]}, {"site": "O1", "mean": -2.65, "tensor": [[-2.75, 0, 0], [0, -2.57, 0], [0, 0, -2.64]]}, {"site": "O2", "mean": -2.42, "tensor": [[-1.91, 0, 0], [0, -3.15, 0], [0, 0, -2.2]]}, {"site": "O3", "mean": -2.79, "tensor": [[-3.9, 0, 0], [0, -2.11, 0], [0, 0, -2.36]]}, {"site": "O4", "mean": -2.24, "tensor": [[-2.19, 0.05, -0.28], [-0.15, -2.17, -0.36], [-0.32, -0.27, -2.37]]}], "infrared_active_frequencies_cm-1": [-56, 65, 78, 118, 119, 128, 130, 145, 155, 164, 180, 187, 190, 196, 219, 247, 253, 270, 287, 310, 313, 314, 319, 330, 342, 377, 400, 416, 419, 428, 496, 558, 580, 617, 649], "permittivity_that_each_adds": null, "other_optical_frequencies_cm-1": [81, 104, 162, 185, 222, 237, 237, 260, 283, 289, 293, 318, 322, 386, 394, 395, 404, 466, 468, 510, 526, 529, 531, 565, 641, 663, 672, 683], "highest_polar_longitudinal_frequency_cm-1": 672}, "ground_state": {"method": "r²SCAN+U", "program": "dft", "energy_above_hull_meV_per_atom": 20, "magnetic_order": "antiferromagnetic"}, "notes_on_the_results": {"notes": ["The static permittivity is too unsure to count as a result. A vibration at Γ is imaginary, at 56i cm⁻¹, so in r²SCAN+U the crystal would distort, unless zero-point motion or heat holds it. The ions' response holds only at a minimum. Moving the atoms along the vibration at 56i cm⁻¹ would lower the space group to Ima2. From the electrons and the real vibrations alone, the static permittivity would be 18.8 along a, 24.2 along b and 33.1 along c, with a mean of 25.4. That leaves out a polar vibration that came out imaginary or at zero, so a real crystal's value may be far higher for a field along that vibration's dipole.", "The lowest optical vibration's kinetic energy is 90% Y, and the highest one's 100% O.", "By site, the lowest vibration's kinetic energy is 87% Y1.", "Where the gap without exact exchange is narrow or closed, as it is here, HSE06's electronic permittivity can be far off.", "The structure's symmetry forbids piezoelectricity.", "For comparison, the crystal was relaxed again and calculated wholly in PBEsol, with a U of 3.5 eV on Fe. Its volume there is 0.9% smaller. Its gap on the k-mesh is then 0.59 eV. That gives a mean electronic permittivity of 6.82 and no firm static one, with the lowest vibration at 59i cm⁻¹. That relaxation, and any run in PBEsol with phonons or Berry phases, count in this record's times, but not in its values."]}, "run_times": {"this_property": ["r²SCAN+U finite-difference Γ-point phonons with their ground state (22 atoms, 72 k-points, spin-polarised): 10 min on 16 vCPUs (AMD EPYC).", "r²SCAN+U single point with Berry-phase polarisation, 24 runs (22 atoms, 5×5×5 k-mesh, spin-polarised): 16 to 63 s each on 16 vCPUs (AMD EPYC), summing to 14 min.", "HSE06 single point (22 atoms, 3×3×3 k-mesh, spin-polarised): 36 s on 16 vCPUs (AMD EPYC).", "HSE06 DFPT permittivity and Born charges with their ground state (22 atoms, 3×3×3 k-mesh, further k-points of its own for the field's response, spin-polarised): 6.1 min on 32 vCPUs (AMD EPYC).", "PBEsol+U single point (22 atoms, 45 k-points, spin-polarised): 24 s on 4 vCPUs (AMD EPYC).", "PBEsol+U single point, 2 runs (22 atoms, spin-polarised): 15 s (5×5×5 k-mesh) and 19 s (192 k-points) on 16 vCPUs (AMD EPYC).", "PBEsol+U relaxation (22 atoms, 4×4×4 k-mesh, spin-polarised, 6 steps): 16 s on 16 vCPUs (AMD EPYC).", "PBEsol+U single point with band energies, 3 runs (22 atoms, 5×5×5 k-mesh, spin-polarised): from 15 s (bands at 17 k-points) to 33 s (bands at 144 k-points) on 16 vCPUs (AMD EPYC), summing to 70 s.", "PBEsol+U DFPT Γ-point phonons, permittivity and Born charges with their ground state (22 atoms, 72 k-points, further k-points of its own for the field's response, spin-polarised): 4.0 min on 16 vCPUs (AMD EPYC).", "Together these used 11 vCPU-hours."]}}